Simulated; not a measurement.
{"formula": "V3Ag", "space_group": "Cmmm", "property": "electric field gradients and quadrupole couplings", "method": {"name": "r²SCAN", "program": "dft", "known_error": "In our tests on 74 crystals, none a known magnet or with a U, 83 quadrupole couplings lay typically 10% from the measured ones, but small ones can be far off, and in four salts with nearly degenerate d orbitals Fe's Mössbauer splittings were mostly 1.6 to 3 times too large."}, "notes": ["The gradients are for atoms at rest. Vzz is the tensor's principal value of largest size. A coupling is the size of eQVzz/h, for the isotope's tabulated quadrupole moment Q (Stone, IAEA, INDC(NDS)-0833, 2021). A site's number counts its element's sites in the structure's order.", "The gradients are those of the magnetic state, whose order, uneven filling of the orbitals or slight distortion can give a site a gradient or an asymmetry that the structure's symmetry forbids. Where it makes a site's atoms differ, the largest is given. An NQR line leaves out the hyperfine field of that order, which would split it."], "caution": "Some of these results are doubtful; see the notes after them.", "values": {"sites": {"V1": {"Vzz_1e21_V_per_m2": -0.4, "asymmetry": 0.54, "Vzz_axis": "along b", "isotope": "51V", "quadrupole_coupling_size_MHz": 0.505, "highest_NQR_line_MHz": 0.105}, "V2": {"Vzz_1e21_V_per_m2": -2.38, "asymmetry": 0.72, "Vzz_axis": "along a", "isotope": "51V", "quadrupole_coupling_size_MHz": 2.99, "highest_NQR_line_MHz": 0.606}, "Ag": {"Vzz_1e21_V_per_m2": 4.77, "asymmetry": 0.27}}}, "structure": {"cell": {"a": 3.078, "b": 4.295, "c": 8.702}, "sites": [["V", "2a", 0, 0, 0], ["V", "4l", 0, 0.5, 0.2302], ["Ag", "2d", 0, 0, 0.5]], "relaxed_in": "r²SCAN", "starting_structure": "a guess, made by putting other elements into a known structure and scaling its cell"}, "ground_state": {"method": "r²SCAN", "program": "dft", "energy_above_hull_meV_per_atom": 147, "magnetic_order": "antiferromagnetic", "kind_of_order_is_decided_in_this_method": false}, "notes_on_the_results": {"notes": ["By Löwdin's projections, V1's d orbitals hold 4.02 electrons, and dxy + dx²−y² − (dxz + dyz)/2 − dz² is +0.10, with z along the axis of Vzz; V2's d orbitals hold 4.00 electrons, and dxy + dx²−y² − (dxz + dyz)/2 − dz² is −0.05, with z along the axis of Vzz. These counts move charge from anions to cations, so they compare only between sites with like neighbours, and to about 0.03 electron. A positive imbalance makes Vzz more positive, but uneven p orbitals, which aren't counted, often outweigh it.", "At Ag, a coarser mesh of k-points may change the gradient by up to a quarter, or by 0.04 × 10²¹ V/m² where it is small.", "The remaining notes are on the crystal's structure and ground state.", "The magnetic order is undecided, since the lowest states are too close to rank with confidence. DFT often gives a metal weak moments that the real one lacks, so this one's may not be real.", "In its magnetic order, a distortion strains the crystal by up to 0.6%, which is averaged out in the structure that is given."]}, "run_times": {"this_property": ["r²SCAN single point with electric field gradients, 2 runs (8 atoms, spin-polarised): 89 s (3,456 k-points) and 98 s (1,716 k-points) on 16 vCPUs.", "r²SCAN single point (8 atoms, 1,936 k-points, spin-polarised): 1.7 min on 16 vCPUs (AMD EPYC).", "Together these used 77 vCPU-minutes."]}}